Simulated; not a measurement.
{"formula": "BaUP2S8", "space_group": "P4_2/mbc", "property": "band gap", "method": {"name": "HSE06, without phonons or spin–orbit coupling", "program": "dft", "known_error": "We have no test on such magnets, and in our tests on four magnetic dioxides of actinides HSE06 missed the measured gap by 0.3 eV on average."}, "notes": ["Spin–orbit coupling, which is left out, splits a partly filled f shell, and may change this gap markedly.", "The remaining notes are on the crystal's structure and ground state.", "A partly filled 5f shell has several states in r²SCAN, and a calculation can end in one that is up to 0.1 eV per atom above the lowest, with another gap and another ranking of the magnetic orders.", "The ground state's moments on uranium are the spins alone, without the orbital moments that spin–orbit coupling brings. The real moments on uranium, and their order, may be quite different, or they may vanish.", "r²SCAN puts the filled 5f levels of uranium too high and the empty ones too low, so the real gap may be much wider than r²SCAN's.", "r²SCAN+rVV10 can choose the wrong magnetic order, or give one to a crystal that really has none."], "caution": "The crystal's structure or ground state is in some doubt; see the notes after the results.", "values": {"band_gap_eV": 2.58, "gap_type": "direct", "valence_top_at": "X", "conduction_bottom_at": "X", "least_direct_gap_eV": 2.58, "band_gap_with_spin_orbit_eV": null}, "structure": {"cell": {"a": 11.214, "c": 9.692}, "sites": [["Ba", "4d", 0, 0.5, 0.25], ["U", "4b", 0, 0, 0.25], ["P", "8h", 0.0369, 0.2305, 0], ["S", "8h", 0.1343, 0.0747, 0], ["S", "8h", 0.1395, 0.3764, 0], ["S", "16i", 0.0696, 0.7743, 0.1727]], "relaxed_in": "r²SCAN+rVV10", "starting_structure": "a calculated one from the Materials Project"}, "ground_state": {"method": "r²SCAN+rVV10", "program": "dft", "energy_above_hull_meV_per_atom": 0, "band_gap_eV": 0.82, "band_gap_with_spin_orbit_eV": 0.65, "magnetic_order": "ferromagnetic", "kind_of_order_is_decided_in_this_method": false}, "notes_on_the_results": {"notes": ["Both edges belong to the majority spin.", "HSE06 with spin–orbit coupling isn't set up here for magnets. The change that the coupling makes in r²SCAN+rVV10 would leave a gap of 2.40 eV, but what it does to this partly filled shell there needn't hold in HSE06.", "The remaining notes are on the crystal's structure and ground state.", "A distortion to a lower symmetry shifts atoms by up to 0.02 Å, which is averaged out in the structure that is given.", "The ground state's band edges weren't searched for again with spin–orbit coupling, so its gap with that may be too wide."]}, "run_times": {"this_property": ["HSE06 single point with band energies, 2 runs (48 atoms, 4 k-points, bands at 5 k-points, spin-polarised): 74 min to 3.6 h each on 32 vCPUs (AMD EPYC).", "PBEsol+U single point, 2 runs (48 atoms, 2 k-points, spin-polarised): 56 to 84 s each on 4 vCPUs (AMD EPYC).", "PBEsol+U search for the lowest filling of the orbitals (48 atoms, 2 k-points, spin-polarised, light settings): 19 min on 4 vCPUs (AMD EPYC).", "Together these used 158 vCPU-hours."]}}